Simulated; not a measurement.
{"formula": "GaSe2", "space_group": "Pm", "property": "spin–orbit splittings at the band edges", "method": {"name": "r²SCAN with spin–orbit coupling", "program": "dft", "known_error": "In our tests on 11 semiconductors with no atom heavier than tellurium, r²SCAN's split-off energies were typically 5% under the measured ones (in Carrier and Wei, arXiv:cond-mat/0403409), while its gaps are usually too narrow, and its spin splittings have had only one test against measurement (Sakano et al., arXiv:1205.3005)."}, "notes": ["The bands, and so the gap, were made self-consistent with spin–orbit coupling, with no atom moved.", "Coordinates of k are in the reciprocal axes of the conventional cell."], "caution": "Some of these results are doubtful; see the notes after them.", "values": {"r²SCAN_gap_without_the_coupling_eV": 0.34, "r²SCAN_gap_with_the_coupling_eV": 0.35, "valence_top_at": "zone-boundary point k = (0, 0, 0.5)", "conduction_bottom_at": "near k = (0.17, 0, 0.17)", "valence_spin_splitting_meV": 0, "valence_spin_splitting_coefficient_α_eV_Å": 0.16, "conduction_spin_splitting_meV": 4}, "structure": {"cell": {"a": 5.867, "b": 3.723, "c": 7.082, "beta": 102.98}, "sites": [["Ga", "1a", 0, 0, 0], ["Ga", "1b", 0.2765, 0.5, 0.7404], ["Se", "1a", 0.2922, 0, 0.4964], ["Se", "1a", 0.4132, 0, 0.9957], ["Se", "1a", 0.9043, 0, 0.3063], ["Se", "1b", 0.8606, 0.5, 0.7764]], "relaxed_in": "r²SCAN+rVV10", "starting_structure": "a calculated one from the Alexandria database"}, "ground_state": {"method": "r²SCAN+rVV10", "program": "dft", "energy_above_hull_meV_per_atom": 105, "magnetic_order": "none"}, "notes_on_the_results": {"notes": ["r²SCAN's gap with the coupling, 0.35 eV, is well under HSE06's with spin–orbit coupling, 0.81, which can make the spin splittings many times too large.", "Without the coupling, neither edge is a threefold level that lies clear of the other bands, so no split-off energy is given.", "Spins at the valence edge: the band's two branches lie within 1 meV of each other. Near the zone-boundary point k = (0, 0, 0.5) they part by 2αk, with a linear coefficient α of 0.16 eV Å along [0 1 0] and next to nothing across it. The spins keep mostly to one axis, roughly along [1 0 0]. Their component along it makes up 100% of their squared length, with each direction of k weighted by its splitting squared. Rashba's pattern makes up 53% of the spins' squared length, with the same weights.", "Spins at the conduction edge: the band's two branches lie 4.3 meV apart. The edge is a valley away from the k-points at which time reversal makes them meet, so it has no linear coefficient. Of such points the band comes nearest to the edge at Γ, 54 meV higher, near which its branches part by 2αk, with α of 0.08 eV Å along [0 1 0], under 0.05 roughly along [0 0 1], and next to nothing at right angles to both.", "The remaining notes are on the crystal's structure and ground state.", "The crystal's relaxation began in space group P1 with 6 atoms in the primitive cell, and ended within 0.03 Å of the higher symmetry of space group Pm.", "In r²SCAN+rVV10, a gap as narrow as this crystal's is often half the real one, or less."]}, "run_times": {"this_property": ["r²SCAN single point, 2 runs (6 atoms): 7 s (60 k-points) and 24 s (280 k-points) on 4 vCPUs (AMD EPYC).", "r²SCAN single point with band energies (6 atoms, 168 k-points, bands at 428 k-points): 16 s on 16 vCPUs (AMD EPYC).", "r²SCAN single point with band energies, 2 runs (6 atoms, 168 k-points): 17 s (bands at 60 k-points) and 24 s (bands at 30 k-points) on 4 vCPUs (AMD EPYC).", "r²SCAN+SOC single point with band energies (6 atoms, 105 k-points, with a search for the band edges over many further k-points): 27 s on 16 vCPUs (AMD EPYC).", "Together these used 16 vCPU-minutes."]}}